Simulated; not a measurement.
{"formula": "AlCr4S8", "space_group": "F-43m", "property": "band gap", "method": {"name": "HSE06, without phonons or spin–orbit coupling", "program": "dft", "known_error": "In our tests HSE06 and r²SCAN disagreed on which magnets are half-metals, as on Co₂MnSi and Co₂FeSi, and we have no test of one spin's gap against measurement."}, "notes": ["HSE06 exaggerates a metal's splitting of the spins, and can make a half-metal of one that really has no such gap, or no moments.", "The calculation keeps the crystal's symmetry, so it could miss a gap that needs orbitals or charges to order, or atoms to pair.", "The remaining notes are on the crystal's structure and ground state.", "Without a U, r²SCAN can turn an insulating sulfide or selenide with moments into a metal, as r²SCAN did GaV₄S₈ in our tests, though most such metals had no gap in HSE06 either.", "r²SCAN can give a metal moments that are too large, or that the real one lacks, and can choose the wrong order."], "structure": {"cell": {"a": 9.875}, "sites": [["Al", "4a", 0, 0, 0], ["Cr", "16e", 0.3823, 0.3823, 0.3823], ["S", "16e", 0.1329, 0.1329, 0.1329], ["S", "16e", 0.6188, 0.6188, 0.6188]], "relaxed_in": "r²SCAN", "starting_structure": "a calculated one from the Alexandria database"}, "values": {"band_gap_eV": 0.0, "gap_of_one_spin_eV": 2.36}, "ground_state": {"method": "r²SCAN", "program": "dft", "energy_above_hull_meV_per_atom": 21, "band_gap_eV": 0.0, "magnetic_order": "ferromagnetic"}, "notes_on_the_results": {"notes": ["It is a half-metal in HSE06: the minority spin has a gap of 2.36 eV, with the Fermi level about 0.3 eV above the gap's lower edge.", "In r²SCAN it is a half-metal too.", "The remaining notes are on the crystal's structure and ground state.", "The ground state's Fermi level lies less than 0.1 eV below a gap of about 1.1 eV, with 1 hole between them for every 13 atoms."]}, "run_times": {"this_property": ["HSE06 single point with band energies, 2 runs (13 atoms, 4×4×4 k-mesh, bands at 2 k-points, spin-polarised): 1.7 to 1.8 min each on 16 vCPUs (AMD EPYC).", "PBEsol+U single point, 6 runs (13 atoms, 16 k-points, spin-polarised): 6 to 13 s each on 4 vCPUs (AMD EPYC), summing to 65 s.", "PBEsol+U search for the lowest filling of the orbitals (13 atoms, 16 k-points, spin-polarised, light settings): 4 s on 4 vCPUs (AMD EPYC).", "Together these used 60 vCPU-minutes."]}}